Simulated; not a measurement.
{"formula": "Fe2Ni7Zn2", "space_group": "P-1", "property": "magnetic ground state among collinear orders", "method": {"name": "r²SCAN", "program": "dft", "known_error": "On metals of V to Ni other than oxides and halides in our tests, it told rightly whether a magnet has a net moment or is an antiferromagnet in 82 of 96, made strong magnets' net moments 14% too large on average, and gave moments to 13 of 22 that have no magnetic order. Its competing phases and elements may have used any of our builds. Put on one zero, their energies agreed within 0.13 meV per atom in nine of ten, but about one magnetic run in fifty ended in another state."}, "notes": ["The moments are spins alone, and a site's is that within a sphere whose radius is about 0.4 of its atom's shortest bond.", "A label such as Ni1 counts that element's sites, in the structure's order.", "Moments that are too large can reverse the polarisation's sign, as they do in iron.", "r²SCAN puts the magnetic metals Cr, Fe and Co too low in energy beside many of their compounds, so one that has been made can seem unstable, most of all where that element is among its competing phases.", "In our tests r²SCAN made most magnetic metals' net moments too large, a few by over half. A weak moment can be several times too large, and even a large one may not be real."], "caution": "Some of these results are doubtful; see the notes after them.", "structure": {"cell": {"a": 4.386, "b": 5.594, "c": 5.577, "alpha": 107.29, "beta": 97.08, "gamma": 105.33}, "sites": [["Fe", "2i", 0.3621, 0.4499, 0.285], ["Ni", "1a", 0, 0, 0], ["Ni", "2i", 0.1812, 0.7338, 0.6442], ["Ni", "2i", 0.2821, 0.0898, 0.4571], ["Ni", "2i", 0.4579, 0.8208, 0.0907], ["Zn", "2i", 0.091, 0.3548, 0.8109]], "relaxed_in": "r²SCAN", "starting_structure": "a calculated one from the Alexandria database"}, "values": {"magnetic_order": "ferromagnetic", "kind_of_order_is_decided_in_this_method": true, "net_moment_μB_per_formula_unit": 9.57, "magnetisation_T": 0.91, "site_moments_μB": {"Fe": 2.94, "Ni1": 0.65, "Ni2": 0.63, "Ni3": 0.62, "Ni4": 0.6, "Zn": -0.04}, "spin_polarisation_at_fermi_level_percent": -47, "list_of_orders": [{"order": "parallel spins", "energy_meV_per_magnetic_atom": 0}, {"order": "spins opposed in none of the Fe–Fe pairs at 2.38 Å, none at 3.68 Å, none at 4.27 Å and half at 5.00 Å", "energy_meV_per_magnetic_atom": 16.6}, {"order": "spins opposed in none of the Fe–Fe pairs at 2.38 Å, all at 3.68 Å, none at 4.27 Å and all at 5.00 Å", "energy_meV_per_magnetic_atom": 33}, {"order": "spins opposed in none of the Fe–Fe pairs at 2.38 Å, none at 3.68 Å, none at 4.27 Å and all at 5.00 Å", "energy_meV_per_magnetic_atom": 35}, {"order": "spins opposed in all of the Fe–Fe pairs at 2.38 Å, none at 3.68 Å, none at 4.27 Å and none at 5.00 Å", "energy_meV_per_magnetic_atom": 52}]}, "ground_state": {"method": "r²SCAN", "program": "dft", "energy_above_hull_meV_per_atom": 100}, "notes_on_the_results": {"notes": ["By their coarse meshes of k-points, the list's energies can be several meV off.", "The polarisation is averaged over about 0.1 eV, and is negative since it favours the minority spin.", "This is the lowest state found from 19 collinear starts. The list's distances and energies, per Fe or Ni atom, are from rougher runs with fewer k-points, on the structure relaxed from parallel spins. With the two compared states relaxed and with the full k-points, the best other state of short period (spins opposed in none of the pairs at 2.38 Å, all at 3.68 Å, none at 4.27 Å and all at 5.00 Å) lies 32 meV per Fe or Ni atom higher. An order that turns over less often, as with two layers up and two down, or unevenly, as with one spin in four, lies closer to parallel spins, at +16.0 meV per Fe or Ni atom with the full k-points, but isn't counted as the best other state. The list leaves out further states, from +40 up."]}}